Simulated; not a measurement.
{"formula": "SrMg3SiN4", "space_group": "I4_1/a", "property": "relaxed structure and ground state", "method": {"name": "revPBE", "program": "dft", "in_general": "The crystal is relaxed with density functional theory in a plane-wave PAW code, using revPBE, a GGA functional, with spin. DFT starts from a learned potential's guess (PET-MAD or PET-OMat) where that lies near the starting structure, and from the starting structure too where the guess goes far. A few collinear magnetic orders are tried wherever a moment survives, and the relaxation keeps the starting symmetry unless such an order lowers it. All this is at 0 K, for perfectly ordered crystals, without zero-point energy, spin–orbit coupling, a Hubbard U or long-range dispersion forces."}, "structure": {"origin_choice": 2, "cell": {"a": 11.696, "c": 13.727}, "sites": [["Sr", "16f", 0.2393, 0.0121, 0.3262], ["Mg", "16f", 0.003, 0.3897, 0.8208], ["Mg", "16f", 0.0214, 0.41, 0.5602], ["Mg", "16f", 0.0261, 0.4033, 0.0618], ["Si", "16f", 0.0361, 0.4274, 0.3062], ["N", "16f", 0.0436, 0.0961, 0.4165], ["N", "16f", 0.0527, 0.0767, 0.2002], ["N", "16f", 0.0804, 0.0748, 0.6854], ["N", "16f", 0.0944, 0.0859, 0.9489]], "relaxed_in": "revPBE", "starting_structure": "a measured one from the Crystallography Open Database", "before_relaxation": {"space_group": "I4_1/a", "origin_choice": 2, "cell": {"a": 11.495, "c": 13.512}, "sites": [["Sr", "16f", 0.2409, 0.0068, 0.3196], ["Mg", "16f", 0.0063, 0.3931, 0.8193], ["Mg", "16f", 0.0213, 0.4104, 0.5607], ["Mg", "16f", 0.0249, 0.4056, 0.0623], ["Si", "16f", 0.0331, 0.4247, 0.3075], ["N", "16f", 0.0473, 0.0947, 0.4196], ["N", "16f", 0.0554, 0.0783, 0.1985], ["N", "16f", 0.0786, 0.0765, 0.6862], ["N", "16f", 0.0904, 0.0852, 0.9469]]}}, "values": {"volume_Å3_per_atom": 13.04, "density_g_per_cm3": 3.46, "formation_energy_eV_per_atom": -0.836, "band_gap_eV": 2.35, "least_direct_gap_eV": 2.65, "magnetic_order": "none"}, "measured": ["Measured at an unlisted temperature: a = 11.495 Å and c = 13.512 Å (Schmiechen et al., Chemistry of Materials, 2014; COD 4001936). The relaxed volume is 5.2% larger. In the measured cell, the relaxed fractional coordinates put every atom within 0.11 Å of its measured place."], "notes_on_the_results": {"notes": ["Relaxed SrMg₃SiN₄: space group I4_1/a, 72 atoms in the primitive cell, 13.04 Å³ per atom, 3.46 g/cm³", "Neighbours: Sr has 8 N (7 at 2.67 to 3.04 and 1 at 3.51 Å), 7 Mg at 3.22 to 3.45 Å, 3 Si (1 at 3.25, 1 at 3.27 and 1 at 3.31 Å) and 2 Sr at 3.44 Å [2 more N at 3.76 to 3.79 Å]. Mg1 has 5 N (4 at 2.10 to 2.28 and 1 at 2.83 Å) and 1 Si at 2.80 Å. Mg2 has 4 N at 2.03 to 2.22 Å [MgN₄, with angles of 82 to 124°]. Mg3 has 4 N at 2.09 to 2.29 Å [MgN₄, with angles of 96 to 122°]. Si has 4 N (2 at 1.79 and 2 at 1.80 Å) [SiN₄ tetrahedron, angles 104 to 116°]. N1 has 1 Si at 1.80 Å, 4 Mg (3 at 2.10 to 2.22 and 1 at 2.83 Å) and 2 Sr at 2.78 and 3.51 Å. N2 and N4 have 1 Si at 1.79 Å, 3 Mg at 2.09 to 2.29 Å and 2 Sr at 2.67 to 2.94 Å. N3 has 1 Si at 1.80 Å, 3 Mg (1 at 2.03, 1 at 2.10 and 1 at 2.14 Å) and 2 Sr at 2.71 and 3.04 Å. The shortest Mg–Mg distance is 2.72 Å and Mg–Si 2.73 Å.", "Formation energy: −0.836 eV per atom, from fcc Sr (space group Fm-3m, ferromagnetic in revPBE, unlike the real metal), hcp Mg (space group P6_3/mmc), Si (space group Fd-3m) and N₂ molecules.", "Magnetism: no moments survive from a start with parallel spins.", "Band gap (revPBE): 2.35 eV, indirect, from a point near k = (0, 0, 0.83) to Γ. The least direct gap is 2.65 eV, at Γ. Here k is in the reciprocal axes of the conventional cell."]}, "run_times": {"this_calculation": ["The learned potential PET-MAD, first guess at the structure, which DFT may not use (72 atoms): 14 s on 4 vCPUs (AMD EPYC).", "revPBE single point, 2 runs (72 atoms): 14 s (16 k-points, spin-polarised) and 35 s (4×4×4 k-mesh) on 16 vCPUs.", "revPBE relaxation (72 atoms, 16 k-points, 7 steps): 24 s on 16 vCPUs (Intel Xeon).", "revPBE single point with band energies, 3 runs (72 atoms, 16 k-points): from 14 s (bands at 6 k-points) to 32 s (bands at 14 k-points) on 16 vCPUs, summing to 68 s.", "Together these used 39 vCPU-minutes."]}}